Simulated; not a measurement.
{"formula": "NdRe4Si2", "space_group": "Pnnm", "property": "phonon-limited electrical resistivity", "method": {"name": "Harmonic phonons and their coupling to the electrons by linear response in PBEsol, without spin–orbit coupling, and then the Boltzmann equation, whose result our own script scales to the converged plasma energy", "program": "our DFT code", "known_error": "In our tests on 16 compounds, which were without spin–orbit coupling, it gave 0.45 to 1.6 times the measured resistivities, and typically 0.75 times, but no crystal in those tests has 4f moments."}, "notes": ["The mesh of phonons stands for a supercell 11 Å wide. The electrons' smearing of 0.4 eV, with which the phonons were calculated, can hide a weak charge-density wave. For the sums over the Fermi surface, the phonons and their coupling were interpolated onto a much denser mesh.", "The resistivity that is given without an axis is the inverse of the conductivity's mean over directions, the mean free path is a mean too, and the plasma energy a root mean square.", "The 4f moments of Nd, which would scatter the carriers too, are left out. Spin–orbit coupling is left out, which may matter with Re.", "In our tests on 19 superconductors, which were without spin–orbit coupling, λ in PBEsol missed the value inferred from experiment by a factor of 1.4 on average.", "It's in PBEsol since our DFT code's linear response in r²SCAN, as we've set it up, could have outlasted the time that we give a run.", "The remaining notes are on the crystal's structure and ground state.", "Nd is calculated as trivalent, with its 4f electrons held in the core, so their moment and levels are left out. Its PAW file is pslibrary's, regenerated with an added f projector that was set by agreement with VASP.", "The ground state's values with spin–orbit coupling are our DFT code's without it, plus the changes that VASP finds in r²SCAN, since our DFT code can't add it with our PAW files that hold 4f electrons in the core."], "structure": {"cell": {"a": 7.265, "b": 15.501, "c": 4.168}, "sites": [["Nd", "4g", 0.0816, 0.1179, 0], ["Re", "4g", 0.0637, 0.581, 0], ["Re", "4g", 0.2315, 0.3198, 0], ["Re", "4g", 0.3645, 0.9474, 0], ["Re", "4g", 0.4942, 0.207, 0], ["Si", "4g", 0.2026, 0.7261, 0], ["Si", "4g", 0.325, 0.4746, 0]], "relaxed_in": "r²SCAN", "starting_structure": "a calculated one from the Materials Project"}, "values": {"resistivity_300K_microohm_cm": 64, "resistivity_by_axis_300K_microohm_cm": {"a": 310, "b": 210, "c": 26}, "resistivity_rise_300K_percent_per_K": 0.36, "resistivity_77K_microohm_cm": 10, "resistivity_of_8nm_wire_along_best_of_three_axes_300K_microohm_cm": 31, "current_weighted_mean_free_path_300K_nm": 3.7, "drude_lifetime_300K_fs": 11, "electronic_thermal_conductivity_by_wiedemann_franz_300K_W_per_m_K": 11, "plasma_energy_eV": 2.7, "plasma_energy_by_axis_eV": {"a": 1.3, "b": 1.6, "c": 4.1}, "root_mean_square_fermi_speed_1e6_m_per_s": 0.31, "states_of_both_spins_at_fermi_level_per_eV_per_atom": 0.45, "electron_phonon_coupling_lambda": 0.47, "transport_electron_phonon_coupling": 0.42, "phonon_energy_below_which_half_of_the_transport_coupling_lies_meV": 15, "phonon_energy_below_which_half_of_the_resistivity_at_77K_lies_meV": 13}, "ground_state": {"method": "r²SCAN", "program": "our DFT code", "energy_above_hull_meV_per_atom": 0, "magnetic_order_without_4f_moments": "none"}, "notes_on_the_results": {"notes": ["The values aren't for the structure given, but for the one to which it relaxes again in PBEsol, where its volume is 1.8% smaller.", "In μΩ cm, the resistivity is 1207 times the transport coupling, λ_tr, over the square of the plasma energy in eV, times 0.95 for how fully 300 K excites the phonons, and times 0.93 for the rest: the current favours the states that scatter least, and the bands change within kT of the Fermi level. The rise with temperature and the value at 77 K are by Ziman's formula, which at 77 K lay 10 to 80% above the full Boltzmann equation in our tests.", "The wire is a square one along c, the best of three directions at right angles, whose walls scatter every electron diffusely. Wires in other directions may differ: in our two tests on cubic metals, they gave up to 7% more in NiAl, and about twice as much in ReO₃.", "The mean free path isn't scaled to the converged plasma energy, and its convergence with the mesh for the Fermi surface wasn't checked. With an eighth of the points on the mesh for the Fermi surface, the resistivity comes out within 1%, and the wire's differs by 1%. The full mesh's density of states is within 3% of the converged one. The phonons' own mesh wasn't refined. At q = (0, 0.5, 0), q = (0, 0.5, 0.5), q = (0.5, 0, 0), q = (0.5, 0, 0.5), q = (0.5, 0.5, 0) and q = (0.5, 0.5, 0.5) in the reciprocal axes of the cell that is given, where a distortion would double the primitive cell, the phonons are merely interpolated, so an instability there could be missed."]}, "run_times": {"this_property": ["Our DFT code, PBEsol single point (28 atoms, 24 k-points): 22 s on 4 vCPUs (Intel Xeon).", "Our DFT code, PBEsol single point (28 atoms, 216 k-points): 19 s on 16 vCPUs (Intel Xeon).", "Our DFT code, PBEsol relaxation (28 atoms, 84 k-points, 8 steps): 2.2 min on 16 vCPUs (Intel Xeon).", "Our DFT code, PBEsol DFPT electron–phonon coupling with its ground state, Boltzmann resistivity and Eliashberg equations (28 atoms, 108 k-points, 4-point q-mesh, 2,048-point fine k- and q-mesh): 3.3 h on 60 vCPUs (Intel Xeon).", "Together these used 200 vCPU-hours."]}}